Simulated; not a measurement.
{"material": "amorphous SiO₂/largely crystalline HfO₂ with an oxide layer of 75% B and 25% Ti", "family": "dipole layers between amorphous silica and largely crystalline hafnia", "design": {"dopant": "B", "codopant": "Ti", "share": 25}, "added_cations_1e14_per_cm2": {"B": 5.44, "Ti": 1.81}, "method": "Learned potentials made this structure. NEP89 quenched the two films, and PET-MAD relaxed them, and then, with every mass set to 25 u, melted the middle of the stack at 5000 K, held it at 3200 K for 4.5 ps, cooled it to 1400 K in 9 ps and then to 100 K, and relaxed it. r²SCAN at 500 eV (PAW, Γ point, dipole correction) then relaxed it for up to 12 steps, towards 0.12 eV/Å. Atoms tagged 0 stayed where the potentials put them, and those tagged 2 moved as one body. The undoped stacks' and crystalline oxides' values were calculated beforehand in the DFT code, with the same PAW files. A threshold shift is the vacuum step of a blank, which is the same stack with a layer of HfO₂, less this stack's.", "check_against_measurements": "This method missed its check: for six elements, differences between mean shifts were 0.32 V off, where 0.25 was allowed and predicting no change gives 0.44. That supports a large change's direction, and not its size. The other quantities are unchecked. No measured shift was compared for B. Measured with Ti alone, in other stacks: about +0.25 V for 1 nm of its oxide (Maeng et al., Applied Physics Letters 96, 082905, 2010).", "limits": "There is no silicon channel, gate metal or fixed charge, and the layer was put at the interface by hand. The potentials have no explicit long-range electrostatics. PET-MAD's energies favour large dipoles more than r²SCAN's do, so it probably exaggerates differences between layers. The slab's free faces can set its gap. The melt's height is fixed by an assumed volume for each oxide, which the added thickness mostly repeats.", "note": "This is one small glass. Its step scatters from glass to glass by 0.6 to 1.2 V, depending on the layer, so only the mean of many is a prediction. A state's shares are as the DFT code divides it among the atoms, and another division would give other shares.", "zero_of_the_shifts": "The blank only adds HfO₂ to HfO₂, which should shift nothing, yet its vacuum step lies 0.26 ± 0.05 V from that of the stack with no layer, for an unknown cause. So the zero of these shifts is unsure by about that much, and those from the blank were mostly more negative than the measured ones. This layer's mean shift is negative from the blank and positive from the stack with no layer, so the calculation doesn't show which way it moves a threshold.", "threshold_shift_of_all_cells_V": {"mean": -0.088, "standard_error": 0.072, "cells": 128, "mean_from_the_stack_with_no_layer": 0.177}, "r2SCAN": {"vacuum_step_hafnia_less_silica_eV": -1.538, "slab_gap_eV": 3.601, "highest_filled_state_shares": {"O": 0.96, "Si": 0.01, "Hf": 0.03, "Ti": 0.0, "B": 0.0}, "lowest_empty_state_shares": {"O": 0.2, "Si": 0.01, "Hf": 0.01, "Ti": 0.77, "B": 0.01}, "threshold_shift_V": 0.169, "largest_force_left_eV_per_angstrom": 0.117, "dopants": {"B": {"effective_coordination_number": 2.99, "oxygen_bond_angstrom": 1.37, "share_of_its_oxygens_on_Si": 0.44, "share_of_its_oxygens_on_Hf": 0.33}, "Ti": {"effective_coordination_number": 3.89, "oxygen_bond_angstrom": 1.844, "share_of_its_oxygens_on_Si": 0.12, "share_of_its_oxygens_on_Hf": 0.38}}, "Si_O_Si_bridges": 40, "oxygens_on_one_Si": 16, "O_O_bonds": 0}, "structure_from_the_learned_potentials": {"cell_angstrom": [10.5, 10.5, 29.0], "elements": "O O Si O O O O Si Si O O Si O O O Si O O Si Si Si O O Si O O O Si O O Si Si O O O O O Si Si O O O Si Si O O Si O O Si O O O O O O O O O Si O Si Si O O O O Si Si O O Si Hf O O O Hf Hf O O O Hf O Hf O Hf Hf O O Hf Hf O O O O Hf O O O O Hf Hf O Hf Hf O O O O O O O O O Hf Hf Hf Hf O O O O O Hf O O Hf O O O O Hf O O O Hf Hf O O O Hf O O O O O O O Ti B B O B Ti O O O O B O O O O B B", "tags": "100010111010110001101101111100110011101101010001000101011110010100001000112212121111212222222122211212122112112211121222122111111112122211221221111111111111111111111", "positions_angstrom": [[9.756, 2.654, 10.774], [0.514, 7.755, 8.127], [7.578, 5.099, 6.165], [5.448, 2.96, 7.519], [8.016, 9.951, 12.832], [6.96, 9.418, 5.948], [9.258, 7.925, 11.859], [10.312, 3.742, 11.865], [2.618, 0.546, 9.554], [1.35, 4.02, 5.581], [10.01, 10.484, 11.182], [0.034, 3.964, 6.565], [1.271, 1.404, 9.734], [4.173, 9.85, 15.605], [3.249, 5.728, 5.811], [6.077, 6.374, 8.419], [7.47, 6.648, 5.591], [9.837, 6.323, 9.817], [10.216, 1.225, 10.144], [3.808, 7.034, 6.575], [9.094, 1.056, 16.172], [5.2, 9.41, 10.146], [5.039, 7.69, 5.746], [4.033, 0.688, 16.49], [1.083, 6.71, 11.773], [7.801, 9.443, 10.256], [7.693, 0.038, 18.376], [4.992, 5.042, 10.787], [6.71, 7.757, 7.852], [0.316, 5.029, 7.757], [6.517, 10.331, 9.818], [4.276, 9.623, 11.484], [4.504, 6.445, 7.949], [2.979, 3.756, 7.652], [2.788, 5.703, 16.48], [3.007, 0.005, 11.021], [1.342, 4.169, 11.409], [4.164, 3.02, 8.476], [9.989, 6.57, 11.414], [6.096, 2.11, 13.012], [4.05, 3.232, 5.328], [1.971, 5.944, 9.469], [5.555, 2.891, 5.913], [8.806, 9.446, 11.525], [9.461, 0.794, 8.759], [3.743, 1.508, 8.885], [9.966, 0.881, 7.23], [5.098, 0.064, 12.52], [0.534, 10.145, 6.917], [2.902, 4.169, 6.061], [2.411, 9.718, 8.656], [5.971, 6.083, 10.002], [6.595, 4.036, 5.401], [6.441, 1.124, 10.847], [0.008, 2.388, 6.953], [6.115, 8.392, 16.582], [3.609, 5.638, 11.376], [5.148, 7.931, 14.131], [3.788, 8.28, 12.221], [0.559, 6.25, 8.768], [9.084, 4.483, 5.999], [5.539, 9.034, 15.236], [1.488, 8.949, 7.571], [4.592, 3.802, 9.831], [8.576, 0.774, 6.419], [6.12, 1.372, 5.738], [6.996, 5.216, 7.7], [7.029, 0.372, 6.674], [2.046, 5.604, 11.055], [2.605, 8.134, 6.685], [6.599, 0.377, 8.298], [6.583, 7.89, 6.228], [1.177, 2.218, 17.391], [0.278, 1.977, 19.266], [6.553, 5.478, 23.664], [1.634, 0.23, 21.858], [4.143, 3.516, 19.549], [2.745, 8.977, 22.14], [3.166, 6.662, 13.857], [9.411, 3.728, 21.659], [5.468, 1.878, 19.863], [9.766, 4.042, 14.992], [0.26, 4.1, 17.593], [9.711, 3.697, 19.528], [4.111, 1.98, 23.628], [1.76, 5.409, 18.191], [0.159, 0.226, 23.245], [4.164, 0.23, 21.664], [9.36, 1.979, 23.619], [2.748, 1.979, 22.148], [7.995, 5.477, 22.136], [9.358, 5.482, 23.615], [6.554, 8.973, 23.664], [5.906, 4.794, 15.32], [1.302, 1.978, 23.672], [5.41, 0.224, 23.249], [4.162, 3.727, 21.664], [4.226, 1.932, 15.462], [10.252, 3.108, 13.326], [6.88, 3.725, 21.857], [4.07, 7.479, 19.591], [5.408, 7.224, 23.242], [0.659, 5.372, 14.722], [5.409, 3.726, 23.25], [7.997, 1.976, 22.141], [8.197, 5.483, 19.945], [2.452, 7.585, 18.336], [1.631, 3.728, 21.858], [8.207, 3.618, 18.24], [2.99, 9.172, 20.115], [9.409, 7.226, 21.652], [6.881, 0.226, 21.854], [3.229, 5.488, 19.855], [8.141, 5.194, 16.187], [6.893, 2.01, 18.354], [0.156, 3.727, 23.247], [6.892, 8.668, 18.352], [2.745, 5.479, 22.142], [1.301, 5.48, 23.666], [9.413, 0.231, 21.657], [0.41, 8.886, 19.16], [4.159, 7.225, 21.658], [6.554, 1.974, 23.668], [4.108, 0.326, 19.551], [8.307, 1.888, 19.992], [2.952, 1.903, 20.083], [9.468, 0.182, 19.401], [7.69, 1.765, 16.462], [5.156, 0.752, 17.664], [7.785, 4.083, 14.178], [8.404, 8.86, 20.018], [0.156, 7.227, 23.239], [5.727, 6.71, 18.75], [1.628, 7.228, 21.847], [4.111, 8.975, 23.614], [7.995, 8.976, 22.134], [7.157, 5.367, 18.096], [10.189, 2.259, 15.838], [6.879, 7.227, 21.847], [1.303, 8.974, 23.664], [9.566, 7.112, 19.522], [9.36, 8.978, 23.609], [4.109, 5.48, 23.619], [0.338, 7.026, 17.801], [5.806, 4.67, 12.136], [10.039, 0.468, 17.395], [5.691, 3.892, 18.286], [2.661, 3.526, 18.189], [5.789, 3.762, 13.653], [1.133, 8.005, 18.372], [4.016, 7.617, 13.413], [2.141, 3.132, 15.565], [3.367, 2.903, 15.053], [2.475, 5.27, 14.832], [9.452, 5.154, 12.014], [2.668, 0.748, 17.388], [0.33, 5.432, 19.812], [5.374, 9.135, 19.541], [7.244, 4.757, 15.266], [6.691, 10.051, 14.746], [3.813, 3.816, 14.097], [9.0, 0.046, 14.905], [8.218, 7.172, 18.03], [5.902, 1.1, 12.119], [7.906, 10.174, 14.168]]}, "structure_after_r2SCAN": {"cell_angstrom": [10.5, 10.5, 29.0], "elements": "O O Si O O O O Si Si O O Si O O O Si O O Si Si Si O O Si O O O Si O O Si Si O O O O O Si Si O O O Si Si O O Si O O Si O O O O O O O O O Si O Si Si O O O O Si Si O O Si Hf O O O Hf Hf O O O Hf O Hf O Hf Hf O O Hf Hf O O O O Hf O O O O Hf Hf O Hf Hf O O O O O O O O O Hf Hf Hf Hf O O O O O Hf O O Hf O O O O Hf O O O Hf Hf O O O Hf O O O O O O O Ti B B O B Ti O O O O B O O O O B B", "tags": "100010111010110001101101111100110011101101010001000101011110010100001000112212121111212222222122211212122112112211121222122111111112122211221221111111111111111111111", "positions_angstrom": [[9.794, 2.621, 10.767], [0.514, 7.755, 8.127], [7.578, 5.099, 6.165], [5.448, 2.96, 7.519], [8.221, 9.996, 12.864], [6.96, 9.418, 5.948], [9.316, 7.889, 11.883], [10.419, 3.693, 11.834], [2.66, 0.519, 9.579], [1.35, 4.02, 5.581], [10.113, 10.422, 11.129], [0.034, 3.964, 6.565], [1.314, 1.383, 9.746], [4.558, 9.723, 15.781], [3.249, 5.728, 5.811], [6.077, 6.374, 8.419], [7.47, 6.648, 5.591], [9.868, 6.297, 9.849], [10.26, 1.195, 10.13], [3.808, 7.034, 6.575], [9.502, 0.952, 16.217], [5.284, 9.42, 10.197], [5.039, 7.69, 5.746], [4.468, 0.598, 16.613], [1.144, 6.68, 11.791], [7.87, 9.428, 10.278], [8.201, -0.131, 18.472], [5.034, 5.032, 10.787], [6.71, 7.757, 7.852], [0.316, 5.029, 7.757], [6.594, 10.331, 9.829], [4.378, 9.64, 11.547], [4.504, 6.445, 7.949], [2.979, 3.756, 7.652], [3.13, 5.565, 16.538], [3.077, -0.04, 11.039], [1.417, 4.146, 11.324], [4.164, 3.02, 8.476], [10.05, 6.532, 11.444], [6.358, 2.085, 13.045], [4.05, 3.232, 5.328], [1.99, 5.982, 9.454], [5.555, 2.891, 5.913], [8.9, 9.42, 11.529], [9.461, 0.794, 8.759], [3.743, 1.508, 8.885], [9.966, 0.881, 7.23], [5.198, 0.129, 12.545], [0.534, 10.145, 6.917], [2.902, 4.169, 6.061], [2.411, 9.718, 8.656], [5.992, 6.087, 10.0], [6.595, 4.036, 5.401], [6.571, 1.124, 10.856], [0.008, 2.388, 6.953], [6.592, 8.266, 16.626], [3.66, 5.649, 11.371], [5.446, 7.874, 14.196], [3.984, 8.304, 12.36], [0.559, 6.25, 8.768], [9.084, 4.483, 5.999], [5.903, 8.926, 15.329], [1.488, 8.949, 7.571], [4.604, 3.804, 9.828], [8.576, 0.774, 6.419], [6.12, 1.372, 5.738], [6.996, 5.216, 7.7], [7.029, 0.372, 6.674], [2.102, 5.602, 11.027], [2.605, 8.134, 6.685], [6.599, 0.377, 8.298], [6.583, 7.89, 6.228], [1.609, 2.084, 17.44], [0.777, 1.786, 19.356], [7.116, 5.305, 23.788], [2.197, 0.057, 21.982], [4.641, 3.345, 19.658], [3.308, 8.804, 22.264], [3.463, 6.592, 13.933], [9.974, 3.556, 21.784], [5.992, 1.709, 19.997], [10.044, 3.901, 14.966], [0.753, 3.94, 17.779], [10.234, 3.525, 19.651], [4.674, 1.807, 23.753], [2.264, 5.237, 18.343], [0.722, 0.054, 23.37], [4.727, 0.058, 21.788], [9.923, 1.807, 23.744], [3.311, 1.807, 22.273], [8.558, 5.304, 22.261], [9.921, 5.31, 23.74], [7.118, 8.8, 23.789], [6.185, 4.739, 15.325], [1.865, 1.805, 23.796], [5.973, 0.052, 23.373], [4.725, 3.554, 21.789], [4.632, 1.836, 15.569], [10.459, 3.012, 13.279], [7.444, 3.553, 21.982], [4.599, 7.318, 19.715], [5.972, 7.052, 23.367], [0.979, 5.187, 14.765], [5.972, 3.553, 23.374], [8.56, 1.804, 22.266], [8.726, 5.328, 20.068], [2.966, 7.407, 18.485], [2.195, 3.555, 21.983], [8.718, 3.461, 18.373], [3.528, 9.007, 20.239], [9.972, 7.054, 21.777], [7.444, 0.054, 21.979], [3.776, 5.315, 19.98], [8.442, 4.992, 16.248], [7.399, 1.857, 18.494], [0.72, 3.555, 23.372], [7.402, 8.498, 18.398], [3.308, 5.307, 22.267], [1.864, 5.308, 23.79], [9.976, 0.059, 21.782], [0.932, 8.772, 19.232], [4.722, 7.052, 21.783], [7.117, 1.801, 23.793], [4.633, 0.163, 19.676], [8.834, 1.71, 20.11], [3.476, 1.731, 20.204], [9.99, 0.018, 19.477], [8.104, 1.645, 16.57], [5.606, 0.654, 17.774], [8.045, 4.02, 14.178], [8.927, 8.687, 20.124], [0.719, 7.054, 23.364], [6.245, 6.565, 18.84], [2.191, 7.055, 21.972], [4.674, 8.803, 23.739], [8.558, 8.804, 22.259], [7.655, 5.197, 18.222], [10.559, 2.187, 15.864], [7.442, 7.054, 21.971], [1.866, 8.802, 23.789], [10.072, 6.952, 19.635], [9.924, 8.806, 23.734], [4.673, 5.308, 23.744], [0.846, 6.867, 17.934], [5.875, 4.635, 12.113], [10.484, 0.371, 17.418], [6.198, 3.732, 18.422], [3.163, 3.372, 18.296], [6.054, 3.747, 13.638], [1.647, 7.847, 18.486], [4.28, 7.589, 13.509], [2.52, 2.984, 15.67], [3.748, 2.782, 15.152], [2.801, 5.165, 14.894], [9.559, 5.098, 12.048], [3.098, 0.645, 17.49], [0.857, 5.279, 19.956], [5.891, 8.974, 19.593], [7.52, 4.649, 15.302], [6.987, 10.002, 14.817], [4.127, 3.699, 14.172], [9.319, -0.028, 14.93], [8.733, 6.991, 18.121], [6.064, 1.107, 12.139], [8.186, 10.152, 14.214]]}, "run_times": ["melt and quench of 2 cells with the learned potential PET-MAD, 64 runs (165 atoms): 2,406 to 5,073 s each on 4 vCPUs (AMD EPYC, Intel Xeon).", "r²SCAN relaxation, 128 runs (165 atoms): 118 to 1,093 s each on 16 vCPUs (AMD EPYC, Intel Xeon).", "HSE06 single point, 4 runs (165 atoms): 463 to 652 s each on 16 vCPUs (AMD EPYC, Intel Xeon)."]}